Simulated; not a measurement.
{"formula": "Mg4RhGa", "space_group": "I4/mcm", "property": "optical response and colour of a metal", "method": {"name": "r²SCAN", "program": "dft", "known_error": "In our tests on 21 metals, its reflectance near 633 nm missed the measured one by 4 percentage points in the median, but by 19 to 28 in copper, TiN and AuAl₂, and in an earlier test by 38 in VN."}, "notes": ["The spectrum is that of independent particles, without local fields or spin–orbit coupling. The free electrons' damping isn't calculated, but taken as 0.1 eV. The transitions between bands are smeared by 0.1 eV, and their lifetimes, which would smooth peaks and dips, are left out.", "A reflectance is a flat surface's at normal incidence, and the colour is that of its mirror reflection in daylight. They and ε are means over polarisations. The film is free-standing and has that mean ε, and the sunlight is AM1.5G. The sphere is far smaller than the wavelength, and a value for a range is a mean over photon energy. The dip is the lowest clear local minimum from 390 to 750 nm, and its place is only rough.", "The lowest plasmon is taken as the first energy at which ε₁ rises through zero with an ε₂ under 2, or under 5 if that zero is sharp. The strongest peak of energy loss can lie far higher. Over 8 eV ε₁ often grazes zero, so the plasmon can be many eV wide, and another zero could have counted. Its energy hasn't been tested against measurement."], "structure": {"cell": {"a": 6.51, "c": 10.872}, "sites": [["Mg", "16l", 0.1726, 0.6726, 0.1377], ["Rh", "4a", 0, 0, 0.25], ["Ga", "4c", 0, 0, 0]], "relaxed_in": "r²SCAN", "starting_structure": "a calculated one from the Alexandria database"}, "values": {"unscreened_plasma_energy_of_free_electrons_eV": 5.25, "least_unscreened_plasma_energy_over_polarisations_eV": 4.99, "polarisation_of_plasmon_and_onset": "none, as they are those of the mean ε", "lowest_plasmon_eV": 12.41, "interband_onset_eV": null, "reflectance_percent": {"450 nm": 55, "550 nm": 69, "633 nm": 71, "650 nm": 70}, "permittivity_at_633_nm": {"ε1": -11, "ε2": 17}, "dip_in_reflectance": {"wavelength_nm": 410, "reflectance_percent": 51}, "interband_ε2": {"0.5 eV": 40, "0.75 eV": 42, "1 eV": 34, "1.25 eV": 33, "1.5 eV": 23, "2 eV": 16, "3 eV": 10, "5 eV": 3.6}, "plasmonic_quality_−ε1/ε2_at_633_nm": 0.67, "colour_CIELAB": {"L*": 86, "a*": -2, "b*": 11, "C*": 11}, "sunlight_absorbed_by_an_opaque_piece_percent": 31, "daylight_through_a_10_nm_film_percent": 29, "width_of_hyperbolic_range_eV": 0.0, "absorption_of_a_small_sphere_in_water_um2_per_um3": {"400 to 700 nm": 21, "700 to 1350 nm": 4.2}, "mean_interband_ε2_from_800_to_2500_nm": 35}, "ground_state": {"method": "r²SCAN", "program": "dft", "energy_above_hull_meV_per_atom": 66, "magnetic_order": "none"}, "notes_on_the_results": {"notes": ["The free electrons' plasma energy is 5.25 eV (5.4 across c and 5.0 along c). With the transitions between bands, the lowest plasmon lies at 12.41 eV, where the mean ε₁ rises through zero and ε₂, with the free electrons' part, is 0.68.", "The mean ε₂ of the transitions between bands is already over 1 at 0.3 eV, the lowest energy that is looked at, so no onset is given. A clear window, in which it stays under 1 just above the plasmon, is looked for only where the plasmon lies under 5 eV.", "At 633 nm, by axis, ε is −16 + 12i across c and −2.1 + 26i along c. Depending on the polarisation, it reflects 76% across c and 59% along c, a contrast of 17 points.", "The absorption of a small sphere of it in water has no strong, clear peak between 0.5 and 5 eV, but rises to 146 μm² per μm³ by 5 eV. The sphere's plasmon needs ε₁ near −3.5 and a small ε₂."]}, "run_times": {"this_property": ["r²SCAN single point with independent-particle optics (12 atoms, 245 k-points, 149 bands, k·p interpolation between the k-points): 3.0 min on 4 vCPUs (Intel Xeon)."]}}